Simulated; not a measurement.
{"material": "amorphous Ge₃₃As₁₇Te₅₀", "nominal_atomic_percent": {"As": 17.0, "Ge": 33.0, "Te": 50.0}, "how_its_cells_were_made": "A learned potential (a NEP) cooled 6 melts of about 100 atoms (starting temperature 1200 K) at 0.7 K/ps, under 0.3 GPa, and another, PET-MAD, annealed them. VASP, in r²SCAN+rVV10 without spin, then relaxed each glass's atoms and volume at 0 K. The melts were cooled under a load, which was chosen to bring six trial glasses near their measured densities. So fast a quench leaves more disorder than a real glass has, and the composition may really crystallise or unmix.", "cell": "Number 5 of 6. One cell's values scatter about the glass's.", "atoms_in_the_cell": {"As": 16, "Ge": 32, "Te": 48}, "structure": {"method": "A learned potential's quench, last relaxed in r²SCAN+rVV10 by our DFT code.", "cubic_cell_side_angstrom": 14.489, "positions_angstrom": {"As": [[2.2, 12.97, 6.81], [3.73, 3.97, 4.25], [3.33, 0.62, 3.9], [9.49, 5.11, 10.05], [8.8, 1.61, 11.71], [9.03, 8.95, 10.39], [9.29, 6.02, 7.78], [5.94, 12.86, 13.0], [7.05, 10.81, 12.03], [13.13, 0.91, 5.22], [6.94, 5.36, 7.82], [3.68, 2.58, 0.49], [11.34, 8.54, 11.03], [1.93, 0.94, 7.2], [6.51, 0.14, 1.73], [1.85, 2.55, 3.45]], "Ge": [[3.8, 11.78, 13.39], [13.51, 13.29, 9.62], [0.44, 0.93, 12.79], [11.2, 10.16, 2.01], [6.59, 0.31, 4.22], [12.62, 5.66, 5.69], [8.91, 13.98, 10.37], [1.57, 8.34, 9.0], [2.24, 5.99, 6.1], [5.34, 2.36, 5.21], [3.34, 9.9, 5.89], [8.57, 6.92, 11.67], [9.36, 8.67, 7.94], [0.24, 9.83, 3.33], [8.08, 2.06, 0.1], [0.15, 8.14, 0.3], [5.5, 7.35, 7.36], [4.95, 3.92, 2.12], [12.08, 2.69, 3.83], [4.07, 0.39, 1.57], [2.66, 12.08, 11.24], [6.18, 11.29, 9.76], [6.39, 5.18, 13.51], [0.92, 0.54, 9.48], [11.5, 11.84, 5.42], [11.05, 1.72, 10.75], [11.76, 2.66, 14.13], [9.19, 12.05, 12.01], [6.99, 12.44, 0.69], [7.88, 12.49, 6.57], [1.84, 13.22, 4.36], [0.62, 2.36, 5.58]], "Te": [[14.16, 6.64, 9.74], [2.71, 10.92, 3.37], [9.04, 0.04, 5.04], [10.82, 1.42, 1.9], [4.29, 2.02, 7.62], [0.17, 11.7, 11.5], [14.37, 2.63, 0.43], [7.45, 3.33, 2.49], [12.91, 6.36, 13.96], [6.81, 9.78, 7.62], [6.63, 13.82, 9.11], [3.73, 10.43, 9.54], [0.48, 2.83, 10.77], [12.47, 8.72, 8.65], [9.36, 8.49, 4.92], [5.58, 2.61, 13.17], [9.01, 11.26, 4.31], [14.02, 13.78, 3.3], [0.98, 8.44, 6.29], [5.03, 6.23, 0.98], [3.39, 6.28, 8.62], [3.97, 9.29, 14.14], [5.96, 6.69, 11.45], [13.45, 4.8, 3.23], [6.62, 10.05, 1.62], [9.45, 12.99, 14.47], [10.78, 3.65, 5.86], [12.21, 0.31, 12.64], [1.76, 8.22, 12.72], [5.47, 12.72, 5.26], [8.94, 4.67, 13.74], [8.38, 8.68, 14.26], [10.67, 11.18, 7.94], [7.09, 4.41, 5.41], [0.14, 4.41, 7.21], [14.28, 12.14, 7.3], [10.48, 7.64, 1.25], [7.61, 3.22, 9.99], [11.49, 10.83, 12.27], [0.9, 5.01, 13.75], [4.83, 7.85, 4.88], [13.76, 10.57, 0.88], [12.14, 4.06, 10.44], [2.33, 13.34, 0.41], [1.29, 7.49, 2.56], [12.17, 9.22, 4.52], [10.66, 0.33, 8.59], [3.24, 0.04, 10.63]]}}, "density": {"method": "The volume that VASP's r²SCAN+rVV10 gave after the learned potential's quench.", "known_error": "It was about 4% under the measured density in 32 chalcogenide glasses and films.", "g_per_cm3": 5.27}, "thermal_conductivity": {"method": "Calculated by the harmonic theory of Allen and Feldman, in r²SCAN+rVV10 without spin, by our plane-wave PAW DFT code. That relaxed the cell's atoms again at its volume, to 0.003 eV/Å, and found its force constants by perturbation theory, at 300 eV and Γ. They were interpolated to 4×4×4 wavevectors, with the long-ranged forces of the Born charges. A mode's diffusivity sums its couplings to the others by the heat flux, and we gave that sum's delta function a Gaussian's standard deviation of 0.35 meV, which is four spacings of the lower half of the modes. The modes have Bose–Einstein statistics, and the structure is frozen at every temperature. Anharmonicity, the long free paths of sound waves, any electrons' heat and a film's interfaces are left out.", "known_error": "It usually reads low, and it failed its check on changes. For about 35 chalcogenide glasses and films at room temperature, it gave a median of about 0.75 of the measured value, and 0.6 to 1.15 for eight in ten. Most bulk selenides read about 0.7, as did Ge₂Sb₂Te₅, the best-measured film, while one laboratory's films and two Te-rich glasses mostly read high. It followed the changes among bulk Ge–Ga–Se glasses, but among like tellurides it did worse than assuming none. Other temperatures are unchecked, and many such glasses soften or crystallise below 600 K.", "at_300_k_w_per_m_k": 0.145, "along_x_y_and_z_at_300_k_w_per_m_k": [0.145, 0.142, 0.15], "by_temperature_w_per_m_k": {"100 K": 0.135, "150 K": 0.141, "200 K": 0.143, "250 K": 0.145, "300 K": 0.145, "400 K": 0.146, "500 K": 0.146, "600 K": 0.147}}, "dielectric_response": {"method": "Perturbation theory in r²SCAN+rVV10 by our DFT code, on one shifted k-point, with the ions' part from the harmonic modes at Γ. One soft mode can dominate that part in a cell.", "known_error": "These weren't checked against measurements, and defect levels in a quenched cell's gap can inflate them. In 99 chalcogenide cells the electronic constant was a median 6% above that of a method in VASP, and the static one 9%. In this cell, the program warned that the k-points may be too few for this response.", "electronic_dielectric_constant": 19.4, "static_dielectric_constant": 33.7, "mean_born_charges_e": {"As": -0.36, "Ge": 2.0, "Te": -1.21}}, "run_times": ["r²SCAN+rVV10 relaxation, perturbation theory with a field and Allen–Feldman sums in our DFT code (96 atoms): 940 s on 16 vCPUs (AMD EPYC)."]}